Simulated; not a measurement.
{"formula": "Ti3Ga0.75Ge0.25C2", "space_group": "P6_3/mmc", "property": "random alloy", "of": {"alloy": "Ti3Ga1-xGexC2", "x": 0.25}, "method": {"name": "r²SCAN on a special quasirandom cell of 96 atoms, at 0 K and without the entropy of mixing", "program": "The DFT code, and icet 4.0 for the arrangement", "known_error": "We have no test on such alloys, and in our tests on eight alloys of two metals, the mixing energy missed the measured or fitted one by 17 meV per atom on average, and by 48 in Cu–Au."}, "notes": ["In our tests two codes' mixing energies differed by up to 1.3 meV per atom, which here would be 0.04 eV in the interaction parameter.", "Neither end member was found to have moments, and the cell was calculated without spin.", "The cell holds only 4 Ge atoms, so it is a rough stand-in for a random alloy.", "The distances are means over each shared site's 12 nearest atoms."], "structure": {"cell": {"a": 3.081, "c": 18.121}, "sites": [["Ti", "2a", 0, 0, 0], ["Ti", "4f", "1/3", "2/3", 0.1304], [{"Ga": 0.75, "Ge": 0.25}, "2b", 0, 0, 0.25], ["C", "4f", "1/3", "2/3", 0.5713]], "relaxed_in": "r²SCAN", "starting_structure": "one between the relaxed Ti3GaC2 and Ti3GeC2, both begun in the structure of Ti3GaC2, which is a calculated one from the Materials Cloud three-dimensional crystals database, as copied in the data set Massive Atomic Diversity"}, "values": {"mixing_energy_meV_per_atom": -6.8, "interaction_parameter_eV_per_shared_site": -0.218, "formation_energy_eV_per_atom": -0.939, "density_g_per_cm3": 5.31, "volume_Å3_per_atom": 12.42, "volume_above_vegards_law_percent": -0.1, "mean_nearest_neighbour_distances_Å": {"Ti–Ga": 2.81, "Ti–Ge": 2.79, "Ga–Ga": 3.06, "Ga–Ge": 3.1, "Ge–Ge": 3.16}}, "ground_state": {"method": "r²SCAN", "program": "dft", "energy_above_hull_meV_per_atom": 0}, "notes_on_the_results": {"notes": ["The mixing energy takes the end members on the cell's own k-points, and would be −6.9 meV per atom with them on their usual meshes. In our tests on small cells of metals, the k-points left errors of up to 4 meV per atom in the mixing energy.", "The structure is the supercell's average, in Ti3GaC2's symmetry, and the atoms lie up to 0.07 Å from its sites. A learned potential took the relaxation's first steps, and DFT finished it.", "The formation energy is relative to ω-Ti (lower in r²SCAN than its usual form), α-Ga, diamond Ge and graphite."]}, "run_times": {"this_property": ["r²SCAN single point, 5 runs (12 atoms): from 6 s (288 k-points, light settings) to 16 s (288 k-points, spin-polarised, light settings) on 4 vCPUs, summing to 49 s.", "r²SCAN relaxation (12 atoms, 288 k-points, 5 steps): 11 s on 4 vCPUs (Intel Xeon 6975P-C).", "r²SCAN single point with band energies (12 atoms, 507 k-points, bands at 153 k-points): 19 s on 4 vCPUs (Intel Xeon 6975P-C).", "The learned potential PET-MAD, first guess at the structure, which DFT may not use (12 atoms): 10 s on 4 vCPUs (AMD EPYC).", "r²SCAN single point, 7 runs (12 atoms): from 10 s (288 k-points, light settings) to 34 s (576 k-points) on 4 vCPUs (AMD EPYC), summing to 2.2 min.", "r²SCAN single point (96 atoms, 72 k-points): 4.1 min on 16 vCPUs (AMD EPYC).", "r²SCAN relaxation, 2 runs: 8 s (12 atoms, 432 k-points, 6 steps) and 5.3 min (96 atoms, 50 k-points, 4 steps) on 16 vCPUs (AMD EPYC).", "r²SCAN single point with band energies (12 atoms, 507 k-points, bands at 153 k-points): 7 s on 16 vCPUs (AMD EPYC).", "The learned potential PET-MAD, relaxations of the shaken end members, with the choice of their supercell (96 atoms): 64 s on 4 vCPUs (AMD EPYC).", "icet and the learned potential PET-MAD, search for a special quasirandom structure, and its relaxation to start DFT from (96 atoms): 50 s on 4 vCPUs (AMD EPYC).", "Together these used 3.0 vCPU-hours.", "Its runs, timed or not, include those on its pure end members."]}}